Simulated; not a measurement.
{"formula": "HfCrCo4", "space_group": "F-43m", "property": "electric field gradients and quadrupole couplings", "method": {"name": "r²SCAN", "program": "dft", "known_error": "In our tests on 74 crystals, none a known magnet or with a U, 83 quadrupole couplings lay typically 10% from the measured ones, but small ones can be far off, and in four salts with nearly degenerate d orbitals Fe's Mössbauer splittings were mostly 1.6 to 3 times too large."}, "notes": ["The gradients are for atoms at rest. Vzz is the tensor's principal value of largest size. A coupling is the size of eQVzz/h, for the isotope's tabulated quadrupole moment Q (Stone, IAEA, INDC(NDS)-0833, 2021).", "Spin–orbit coupling is left out, which can move the gradients at and beside Hf. In our tests it moved some heavy elements' by next to nothing, and Bi's in Bi₂Se₃ by over half.", "The gradients are those of the magnetic state, whose order, uneven filling of the orbitals or slight distortion can give a site a gradient or an asymmetry that the structure's symmetry forbids. Where it makes a site's atoms differ, the largest is given. An NQR line leaves out the hyperfine field of that order, which would split it.", "The remaining notes are on the crystal's structure and ground state.", "r²SCAN puts the magnetic metals Cr, Fe and Co too low in energy beside many of their compounds, so one that has been made can seem unstable, most of all where that element is among its competing phases.", "r²SCAN can give a metal moments that are too large, or that the real one lacks, and can choose the wrong order."], "structure": {"cell": {"a": 6.776}, "sites": [["Hf", "4a", 0, 0, 0], ["Cr", "4c", 0.25, 0.25, 0.25], ["Co", "16e", 0.6248, 0.6248, 0.6248]], "relaxed_in": "r²SCAN", "starting_structure": "a calculated one from the Alexandria database"}, "values": {"sites": {"Hf": {"Vzz_1e21_V_per_m2": 0.0}, "Cr": {"Vzz_1e21_V_per_m2": 0.0}, "Co": {"Vzz_1e21_V_per_m2": -1.83, "asymmetry": 0.0, "Vzz_axis": "along ⟨111⟩", "isotope": "59Co", "quadrupole_coupling_size_MHz": 18.6, "highest_NQR_line_MHz": 3.98}}}, "ground_state": {"method": "r²SCAN", "program": "dft", "energy_above_hull_meV_per_atom": 43, "magnetic_order": "ferromagnetic"}, "notes_on_the_results": {"notes": ["Among the atoms of Co, Vzz lies along 4 different directions.", "By Löwdin's projections, Co's d orbitals hold 7.76 electrons, and dxy + dx²−y² − (dxz + dyz)/2 − dz² is +0.07, with z along the axis of Vzz. These counts move charge from anions to cations, so they compare only between sites with like neighbours, and to about 0.03 electron. A positive imbalance makes Vzz more positive, but uneven p orbitals, which aren't counted, often outweigh it."]}, "run_times": {"this_property": ["r²SCAN single point with electric field gradients, 2 runs (6 atoms, spin-polarised): 76 s (13×13×13 k-mesh) and 2.2 min (17×17×17 k-mesh) on 4 vCPUs (AMD EPYC).", "r²SCAN single point (6 atoms, 11×11×11 k-mesh, spin-polarised): 55 s on 4 vCPUs (AMD EPYC).", "Together these used 18 vCPU-minutes."]}}